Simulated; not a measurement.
{"formula": "Y3Cu8Al3", "space_group": "Immm", "property": "orbital make-up of the electronic states", "method": {"name": "r²SCAN, with Löwdin's projections of the states", "program": "our DFT code", "known_error": "In our tests on 61 crystals, our DFT code and VASP agreed within 0.05 eV on a centre and 1 point on a share nine times in ten, but another choice of orbitals often changes a share by 10 to 60% of itself, and typically moves a centre by 0.1 eV, or by 0.3 for an early metal's d and 0.7 for a metal's p."}, "notes": ["Our DFT code projects the states on free atoms' orbitals, made orthogonal by Löwdin's method, and our own script averages over energy, so counts and shares are approximate.", "A shell's centre is the mean energy of the middle 80% of its filled states, over all its element's atoms, and its marks are the means around their 10% and 90% points. Its count includes its share of the bonds, so a formally empty shell has one too.", "Energies are from the Fermi level, and states are counted down to −12 eV, or −17 for Y 4d and Al 3p. A shell may have gaps between its marks, so its centre is a mean and needn't be a level. Weight in a distant band can pull a mark far out, and the centre too.", "Densities of states are of both spins, and are converged to about 5%, except beside narrow peaks and in dips. Those at the Fermi level are averaged over about 0.1 eV, so beside a steep edge they take in its tail.", "The rest of the states lies in shells that aren't named, such as most elements' outer s, or in no orbital, as between the atoms. Most metals' empty p shells aren't projected on, so their neighbours' counts and shares take in part of that weight.", "The d shell of Y is wide enough to take in part of the neighbours' states, so its weight in the filled states and at the Fermi level can be too high."], "values": {"filled_shells": {"Y 4d": {"electrons_per_atom": 2.2, "centre_eV": -2.41, "lower_mark_eV": -5.4, "upper_mark_eV": -0.3}, "Cu 3d": {"electrons_per_atom": 9.7, "centre_eV": -3.25, "lower_mark_eV": -4.1, "upper_mark_eV": -2.3}, "Al 3p": {"electrons_per_atom": 2.6, "centre_eV": -3.27, "lower_mark_eV": -6.8, "upper_mark_eV": -0.4}}, "states_at_the_fermi_level_per_eV_per_atom": 0.49, "mean_states_per_eV_per_atom_in_ranges_from_the_fermi_level": {"−1.5 to 0 eV": 0.46, "−0.3 to 0 eV": 0.5, "0 to 0.3 eV": 0.44, "0 to 1.5 eV": 0.47}, "shares_at_the_fermi_level_percent": {"Y 4d": 36, "Al 3p": 24, "Cu 3d": 12, "the rest": 27}, "states_at_the_fermi_level_per_eV_per_atom_of_its_element": {"Y 4d": 0.84, "Cu 3d": 0.11, "Al 3p": 0.55}}, "structure": {"cell": {"a": 4.166, "b": 8.743, "c": 12.513}, "sites": [["Y", "2a", 0, 0, 0], ["Y", "4i", 0, 0, 0.2946], ["Cu", "8l", 0, 0.2844, 0.1288], ["Cu", "8l", 0, 0.3548, 0.3316], ["Al", "2d", 0.5, 0, 0.5], ["Al", "4h", 0, 0.2091, 0.5]], "relaxed_in": "r²SCAN", "starting_structure": "a calculated one from the Alexandria database"}, "ground_state": {"method": "r²SCAN", "program": "our DFT code", "energy_above_hull_meV_per_atom": 61, "magnetic_order": "none"}, "notes_on_the_results": {"notes": ["Within 1.5 eV of the Fermi level the density of states, per eV and atom and averaged over about 0.1 eV, is highest (0.51) at +0.90 eV. Within 1.5 eV of the Fermi level it is lowest (0.38) at −1.15 eV."]}, "run_times": {"this_property": ["Our DFT code, r²SCAN single point with density of states (14 atoms, 10×10×10 k-mesh, 18×18×18 k-mesh for the density of states): 4.3 min on 16 vCPUs (Intel Xeon)."]}}